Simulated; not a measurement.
{"formula": "RbK2AsCl6", "space_group": "R3", "property": "band gap", "method": {"name": "HSE06, without phonons or spin–orbit coupling, but for the values that name the coupling", "program": "dft"}, "notes": ["Coordinates of k are in the reciprocal axes of the conventional cell."], "values": {"band_gap_eV": 4.55, "gap_type": "indirect", "valence_top_at": "zone-boundary point k = (0, 0, 1.5)", "conduction_bottom_at": "zone-boundary point k = (0.5, 0, 0.5)", "least_direct_gap_eV": 4.59, "least_direct_gap_at": "zone-boundary point k = (0.5, 0, 0.5)", "band_gap_with_spin_orbit_eV": 4.48}, "structure": {"cell": {"a": 7.599, "c": 18.85}, "sites": [["Rb", "3a", 0, 0, 0], ["K", "3a", 0, 0, 0.2107], ["K", "3a", 0, 0, 0.7251], ["As", "3a", 0, 0, 0.5111], ["Cl", "9b", 0.0177, 0.7496, 0.5901], ["Cl", "9b", 0.0739, 0.3662, 0.1045]], "relaxed_in": "r²SCAN+rVV10", "starting_structure": "a calculated one from the Alexandria database"}, "ground_state": {"method": "r²SCAN+rVV10", "program": "dft", "energy_above_hull_meV_per_atom": 69, "band_gap_eV": 3.91, "magnetic_order": "none"}, "notes_on_the_results": {"notes": ["The gap with spin–orbit coupling is HSE06's, less the 0.07 eV that the coupling takes from the gap in r²SCAN on this structure."], "on_the_method": {"known_error": "In our tests on ten ionic halides to which it gave 4 to 6 eV, HSE06 was 1.1 to 2.6 eV narrower than the measured band gap."}}, "run_times": {"this_property": ["HSE06 single point with band energies (10 atoms, 16 k-points, bands at 2 k-points): 23 s on 16 vCPUs (Intel Xeon).", "r²SCAN single point, 2 runs (10 atoms): 10 s (3×3×3 k-mesh) and 15 s (5×5×5 k-mesh) on 4 vCPUs (Intel Xeon).", "r²SCAN single point with band energies, 2 runs (10 atoms, 3×3×3 k-mesh): 13 s (bands at 10 k-points) and 27 s (bands at 42 k-points) on 4 vCPUs (Intel Xeon).", "r²SCAN+SOC single point with band energies (10 atoms, 3×3×3 k-mesh, with a search for the band edges over many further k-points): 33 s on 16 vCPUs (Intel Xeon).", "Together these used 19 vCPU-minutes.", "Of these, the runs added for a study of the band edges with spin–orbit coupling (methods run: r²SCAN, r²SCAN+SOC) used 13 vCPU-minutes.", "A calculation may also rest on runs that weren't added for it."]}}